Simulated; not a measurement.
{"material": "amorphous As₁₃Se₅₆S₃₁", "nominal_atomic_percent": {"As": 13.0, "S": 31.0, "Se": 56.0}, "how_its_cells_were_made": "A learned potential (a NEP) cooled 6 melts of about 100 atoms (starting temperature 1200 K) at 0.7 K/ps, under 0.3 GPa, and another, PET-MAD, annealed them. VASP, in r²SCAN+rVV10 without spin, then relaxed each glass's atoms and volume at 0 K. The melts were cooled under a load, which was chosen to bring six trial glasses near their measured densities. So fast a quench leaves more disorder than a real glass has, and the composition may really crystallise or unmix.", "cell": "Number 5 of 6. One cell's values scatter about the glass's.", "atoms_in_the_cell": {"As": 12, "S": 30, "Se": 54}, "structure": {"method": "A learned potential's quench, last relaxed in r²SCAN+rVV10 by our DFT code.", "cubic_cell_side_angstrom": 14.109, "positions_angstrom": {"As": [[7.43, 4.82, 3.95], [0.05, 7.88, 10.11], [10.89, 13.51, 13.67], [3.36, 4.94, 6.01], [11.29, 2.4, 10.4], [3.56, 3.23, 11.81], [5.57, 4.43, 7.09], [10.99, 8.42, 8.31], [10.11, 6.37, 5.41], [3.36, 7.71, 11.89], [3.67, 12.08, 9.83], [12.65, 4.99, 2.79]], "S": [[7.87, 6.39, 5.58], [2.31, 12.54, 7.99], [10.71, 13.14, 5.22], [13.59, 12.09, 3.68], [10.33, 8.55, 6.16], [8.18, 3.36, 8.89], [4.18, 1.95, 1.9], [10.68, 5.18, 7.29], [4.92, 2.57, 8.21], [12.41, 10.24, 8.28], [3.91, 0.74, 0.23], [0.49, 1.07, 3.93], [9.74, 0.77, 10.07], [12.5, 6.79, 13.03], [4.16, 6.3, 10.26], [7.82, 12.32, 12.22], [13.1, 1.07, 10.87], [0.96, 2.93, 4.61], [8.97, 1.56, 8.31], [12.41, 10.52, 0.7], [0.52, 1.02, 1.86], [9.25, 9.44, 9.4], [0.41, 2.48, 10.47], [2.75, 10.24, 0.57], [12.84, 7.3, 2.99], [13.69, 12.0, 12.04], [2.79, 4.78, 10.28], [7.16, 8.19, 1.79], [11.17, 0.21, 1.63], [8.94, 8.73, 2.64]], "Se": [[11.56, 11.38, 4.06], [7.05, 8.7, 12.29], [0.53, 11.8, 5.61], [6.57, 9.4, 7.66], [9.54, 3.58, 3.69], [8.12, 5.49, 12.37], [4.56, 8.2, 4.74], [6.17, 2.77, 1.65], [9.75, 5.99, 10.76], [6.57, 3.05, 5.38], [1.42, 12.87, 12.98], [1.32, 2.73, 12.53], [7.92, 12.16, 2.64], [10.4, 11.17, 0.13], [4.48, 5.91, 4.1], [13.94, 4.62, 0.88], [4.27, 11.51, 5.76], [5.83, 13.12, 11.72], [3.52, 4.6, 13.82], [2.66, 13.81, 11.25], [1.88, 9.3, 10.77], [12.75, 4.84, 6.58], [0.2, 0.79, 7.29], [8.4, 10.28, 4.1], [8.49, 3.13, 12.71], [8.48, 13.91, 13.66], [5.05, 9.32, 11.29], [11.22, 12.05, 8.74], [4.72, 13.49, 4.47], [0.39, 13.14, 8.9], [3.5, 11.76, 1.96], [10.98, 7.76, 11.78], [4.59, 8.33, 7.11], [9.71, 12.26, 6.94], [2.38, 10.49, 4.84], [12.21, 1.48, 7.27], [6.3, 2.91, 9.95], [13.74, 6.99, 6.63], [13.49, 10.0, 12.93], [0.06, 6.05, 11.7], [7.08, 13.51, 4.34], [0.86, 7.2, 3.47], [5.09, 13.04, 0.72], [5.71, 4.85, 0.38], [10.78, 2.91, 12.75], [3.2, 2.8, 5.03], [10.4, 4.75, 1.83], [7.83, 7.81, 8.98], [1.26, 6.86, 8.28], [1.83, 6.89, 1.29], [12.69, 1.92, 1.26], [5.52, 13.55, 9.35], [3.7, 8.34, 1.28], [6.9, 9.81, 0.27]]}}, "density": {"method": "The volume that VASP's r²SCAN+rVV10 gave after the learned potential's quench.", "known_error": "It was about 4% under the measured density in 32 chalcogenide glasses and films.", "g_per_cm3": 3.62}, "thermal_conductivity": {"method": "Calculated by the harmonic theory of Allen and Feldman, in r²SCAN+rVV10 without spin, by our plane-wave PAW DFT code. That relaxed the cell's atoms again at its volume, to 0.003 eV/Å, and found its force constants by perturbation theory, at 300 eV and Γ. They were interpolated to 4×4×4 wavevectors. The long-ranged forces of the Born charges are left out in this cell, where the filled and empty levels at that k-point, which may be a defect's, lie within 0.5 eV, and the levels there are smeared by 0.05 eV. A mode's diffusivity sums its couplings to the others by the heat flux, and we gave that sum's delta function a Gaussian's standard deviation of 0.41 meV, which is four spacings of the lower half of the modes. The modes have Bose–Einstein statistics, and the structure is frozen at every temperature. Anharmonicity, the long free paths of sound waves, any electrons' heat and a film's interfaces are left out.", "known_error": "It usually reads low, and it failed its check on changes. For about 35 chalcogenide glasses and films at room temperature, it gave a median of about 0.75 of the measured value, and 0.6 to 1.15 for eight in ten. Most bulk selenides read about 0.7, as did Ge₂Sb₂Te₅, the best-measured film, while one laboratory's films and two Te-rich glasses mostly read high. It followed the changes among bulk Ge–Ga–Se glasses, but among like tellurides it did worse than assuming none. Other temperatures are unchecked, and many such glasses soften or crystallise below 600 K.", "at_300_k_w_per_m_k": 0.149, "along_x_y_and_z_at_300_k_w_per_m_k": [0.189, 0.131, 0.128], "by_temperature_w_per_m_k": {"100 K": 0.138, "150 K": 0.144, "200 K": 0.147, "250 K": 0.148, "300 K": 0.149, "400 K": 0.15, "500 K": 0.15, "600 K": 0.15}}, "run_times": ["r²SCAN+rVV10 relaxation, perturbation theory and Allen–Feldman sums in our DFT code (96 atoms): 786 s on 16 vCPUs (AMD EPYC)."]}